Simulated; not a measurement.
{"layers_of": "NiCp", "formula": "NiC5H5", "series": "Only the coverage changes.", "abbreviations": {"Cp": "cyclopentadienyl, C5H5"}, "face": "NiSi₂(111)", "about": "Part of a network of reactions for the thermal atomic layer deposition of NiSi2 on itself. The slab was cut from the crystal at rev-vdW-DF2's lattice (a = 5.437 Å), and is 10.9 Å thick, with its lowest 50% of atoms held and Si outermost. In rev-vdW-DF2 it had the lowest surface energy of 18 endings of 9 low-index faces that aren't polar, each in its smallest cell, at chemical potentials midway between those of the film's equilibria with its two neighbouring solids. In rev-vdW-DF2's tests of this slab with Cl, CO and an adatom, a finer k-mesh than the energies' moved an energy of adsorption by up to 0.02 eV (2.5%), a wider cell (where the site was the same) by 0.009 eV (1.1%), and more held layers by 0.01 eV (1.2%), where the percentages are of those energies' mean size.", "method": "Plane-wave PAW DFT in our DFT code. rev-vdW-DF2 made the structures and vibrations, from starts that learned potentials proposed, and r²SCAN+rVV10, optB88-vdW and RPBE are single points on those structures. optB88-vdW is close kin to rev-vdW-DF2, so their agreement shows little. RPBE has no dispersion, so it binds large fragments too weakly, to the slab and to each other. A star marks what is adsorbed. Energies are electronic, with no zero-point energy unless they say so. PET-MAD ran with D3 dispersion. The slab is Ni36Si72, with its lowest 54 atoms held, in a cell of 1.15 nm² by 30 Å, with a dipole correction. Its k-mesh is 2×2 shifted for structures and 3×3 shifted for energies, which are extrapolated from a Gaussian smearing of 0.2 eV. Each energy had a search for lower electronic states. rev-vdW-DF2's also tested for a magnet, and the other methods have spin only where it found one. Each layer is the lowest that was found with every copy whole and touching the slab, and with no atom of the slab over about 1.8 Å from its site. It has to repeat with the cell, so an order that doesn't fit is missed. Copies may not come within bonding distance, of about 1.25 single bonds, except by metal, Si or B atoms, or as bare P. Nothing here tests a layer against breaking up, or against a compound of the film. The cell holds only a few copies, and some counts can't pack evenly in it. So where the binding jumps, and by how much, depends on the cell as well as on the ligand. ", "known_errors": ["Against 9 binding energies of H, O and small molecules on Ru, Rh and Ir, derived from measurements, the mean absolute error was 0.33 eV (29% of the mean size) in rev-vdW-DF2, 0.49 (43%) in r²SCAN+rVV10, 0.33 (29%) in optB88-vdW and 0.29 (25%) in RPBE. In rev-vdW-DF2, all of them were too strong. RPBE's error is mostly that of NH₃ and two alkanes, which it binds too weakly or not at all. In rev-vdW-DF2, 7 differences between them of over 0.2 eV (0.61 on average) were 25% off, and 100% had the right sign. So rev-vdW-DF2 missed our pass mark (0.2 eV and 25%, with differences under 50% off and 85% right in sign). Trends between faces are barely tested. No measured case had a halogen, a precursor or a large ligand, or was on Mo or a compound.", "Against the 7 densest layers seen in vacuum on Ru and Rh, the mean absolute error was 0.10 of a layer (17% of the mean size) in rev-vdW-DF2, 0.14 (23%) in r²SCAN+rVV10, 0.10 (17%) in optB88-vdW and 0.08 (14%) in RPBE. Ours end where one more molecule binds by under 30 kT, partly at assumed temperatures, and Cl's and Br's were 56% and 31% too dense in rev-vdW-DF2, though slow sticking may limit the measured ones. Against 2 measured falls of binding with coverage on Ru, the mean absolute error was 0.18 eV (41% of the mean size) in rev-vdW-DF2, 0.15 (34%) in r²SCAN+rVV10, 0.18 (40%) in optB88-vdW and 0.07 (16%) in RPBE. So rev-vdW-DF2 met our pass mark (20% in the layers, and 0.2 eV and 50% in the falls). No measured case was of a large ligand, or on Mo or a compound.", "For 42 random fragments and faces, a search twice as long from another seed differed by 0.010 eV a copy on average over 216 counts (4% of their mean change with coverage), and 0.24 at worst, where no atom of the slab had moved by over 0.8 Å. Where one had, it was 0.037 eV a copy on average over 69 counts (11% of their mean change with coverage), and 0.23 at worst.", "In 54 random cases with no spin in the narrower cells, VASP's r²SCAN+rVV10 gave the changes in a copy's mean energy with coverage within 0.011 eV of this program's on average (2.4% of their mean size), and 0.05 eV at worst."], "search": "At each count the learned potential PET-MAD began 64 to 96 relaxations, of ordered and random arrangements and of changes to the lowest. Another learned potential also ranked the lowest, with short anneals. DFT relaxed up to 4 of each count, and a lower one may exist.", "reaction": "Ni(solid) + 5 CH4(g) → Ni(Cp)* + 7.5 H2(g)", "how_to_read": "A further copy's energy is the mean for those added since the row before. Structures have z from the clean slab's highest atom, and leave out H. Distances between copies leave out H.", "clean_face_in_rev-vdW-DF2": {"sides_Å": [[11.53, 0.0], [-5.77, 9.99]], "repeats_of_its_smallest_cell": 9, "work_function_eV": 4.74, "highest_atoms_Å": "Si 0.06 2.19 -1.44; Si -1.87 5.52 -1.44; Si -3.79 8.85 -1.44; Si 3.90 2.19 -1.44; Si 1.98 5.52 -1.44; Si 0.06 8.85 -1.44; Si 7.75 2.19 -1.44; Si 5.82 5.52 -1.44; Si 3.90 8.85 -1.44; Ni 1.98 1.08 -0.72; Ni 0.06 4.41 -0.73; Ni -1.87 7.74 -0.72; Ni 5.82 1.08 -0.72; Ni 3.90 4.41 -0.72; Ni 1.98 7.74 -0.72; Ni 9.67 1.08 -0.72; Ni 7.75 4.41 -0.72; Ni 5.82 7.74 -0.72; Si 5.82 9.96 0.00; Si 9.67 3.30 0.00; Si 7.75 6.63 0.00; Si -1.87 9.96 0.00; Si 1.98 3.30 0.00; Si 0.06 6.63 0.00; Si 1.98 9.96 0.00; Si 5.82 3.30 0.00; Si 3.90 6.63 0.00"}, "layers": [{"copies": 1, "per_nm²": 0.9, "each_further_copy_eV": {"rev-vdW-DF2": 4.63, "r²SCAN+rVV10": 5.27, "optB88-vdW": 4.64, "RPBE": 5.94, "range": "1.31 eV, 26% of their mean size (0.64 eV without RPBE)", "signs": "agree"}, "in_rev-vdW-DF2": {"copies_by_their_bonds": {"C to 1 Si; Ni to 3 Ni and 4 Si": 1}, "bonds_to_the_slab_Å": {"C–Si": "2.01", "Ni–Ni": "2.58 to 2.65", "Ni–Si": "2.26 to 2.40"}, "mean_bader_charge_e": -0.64, "work_function_eV": 4.32, "largest_move_of_a_slab_atom_Å": 0.17, "structure_Å": "Ni 7.74 2.26 0.67; C 6.38 -0.30 2.60; C 7.78 -0.25 2.16; C 8.21 1.15 2.43; C 7.08 1.87 2.84; C 5.97 0.95 2.95"}}, {"copies": 2, "per_nm²": 1.7, "each_further_copy_eV": {"rev-vdW-DF2": 4.55, "r²SCAN+rVV10": 5.18, "optB88-vdW": 4.54, "RPBE": 5.96, "range": "1.42 eV, 28% of their mean size (0.64 eV without RPBE)", "signs": "agree"}, "mean_of_all_copies_eV": {"rev-vdW-DF2": 4.59, "r²SCAN+rVV10": 5.22, "optB88-vdW": 4.59, "RPBE": 5.95}, "in_rev-vdW-DF2": {"copies_by_their_bonds": {"C to 1 Si; Ni to 3 Ni and 4 Si": 2}, "bonds_to_the_slab_Å": {"C–Si": "2.02", "Ni–Ni": "2.58 to 2.65", "Ni–Si": "2.26 to 2.41"}, "to_the_nearest_other_copy_Å": "4.34", "mean_bader_charge_e": -0.68, "work_function_eV": 4.12, "largest_move_of_a_slab_atom_Å": 0.19, "structure_Å": "Ni 5.89 5.47 0.67; C 2.99 5.59 2.61; C 3.73 6.77 2.15; C 5.16 6.44 2.42; C 5.22 5.10 2.85; C 3.87 4.60 2.97; Ni 0.11 8.80 0.70; C -2.81 8.91 2.63; C -2.06 10.09 2.19; C -0.63 9.76 2.46; C -0.58 8.42 2.89; C -1.93 7.92 3.00"}}, {"copies": 3, "per_nm²": 2.6, "each_further_copy_eV": {"rev-vdW-DF2": 4.52, "r²SCAN+rVV10": 5.17, "optB88-vdW": 4.48, "RPBE": 6.02, "range": "1.54 eV, 31% of their mean size (0.69 eV without RPBE)", "signs": "agree"}, "mean_of_all_copies_eV": {"rev-vdW-DF2": 4.57, "r²SCAN+rVV10": 5.21, "optB88-vdW": 4.55, "RPBE": 5.97}, "in_rev-vdW-DF2": {"copies_by_their_bonds": {"C to 1 Si; Ni to 3 Ni and 4 Si": 3}, "bonds_to_the_slab_Å": {"C–Si": "2.02", "Ni–Ni": "2.59 to 2.64", "Ni–Si": "2.27 to 2.41"}, "to_the_nearest_other_copy_Å": "4.37", "mean_bader_charge_e": -0.7, "work_function_eV": 4.07, "largest_move_of_a_slab_atom_Å": 0.19, "structure_Å": "Ni 5.88 5.47 0.70; C 2.97 5.60 2.65; C 3.72 6.77 2.19; C 5.15 6.44 2.46; C 5.20 5.10 2.90; C 3.84 4.61 3.02; Ni 0.11 8.80 0.70; C -2.80 8.93 2.65; C -2.05 10.10 2.19; C -0.62 9.77 2.46; C -0.57 8.43 2.90; C -1.92 7.94 3.02; Ni 11.65 2.14 0.70; C 8.74 2.26 2.66; C 9.48 3.44 2.19; C 10.91 3.11 2.46; C 10.97 1.78 2.90; C 9.62 1.28 3.02"}}, {"copies": 4, "per_nm²": 3.5, "each_further_copy_eV": {"rev-vdW-DF2": 5.95, "r²SCAN+rVV10": 6.76, "optB88-vdW": 5.78, "RPBE": 7.68, "range": "1.90 eV, 29% of their mean size (0.98 eV without RPBE)", "signs": "agree"}, "mean_of_all_copies_eV": {"rev-vdW-DF2": 4.91, "r²SCAN+rVV10": 5.59, "optB88-vdW": 4.86, "RPBE": 6.4}, "in_rev-vdW-DF2": {"copies_by_their_bonds": {"C to 1 Si; Ni to 3 Ni and 4 Si": 2, "Ni to 1 Ni and 2 Si": 1, "Ni to 1 Ni and 3 Si": 1}, "bonds_to_the_slab_Å": {"C–Si": "2.01 to 2.05", "Ni–Ni": "2.41 to 2.71", "Ni–Si": "2.26 to 2.51"}, "to_the_nearest_other_copy_Å": "3.27 to 3.47", "mean_bader_charge_e": -0.46, "work_function_eV": 4.01, "largest_move_of_a_slab_atom_Å": 0.41, "structure_Å": "Ni -0.62 5.03 1.68; C 0.00 4.96 3.88; C -1.28 4.39 3.64; C -2.12 5.39 3.05; C -1.34 6.57 2.90; C -0.02 6.29 3.39; Ni 7.86 2.29 0.71; C 6.62 -0.05 2.95; C 7.90 -0.18 2.24; C 8.55 1.16 2.37; C 7.62 2.02 2.99; C 6.47 1.24 3.38; Ni 1.97 1.09 1.44; C 2.96 0.49 3.22; C 1.55 0.40 3.40; C 0.99 1.70 3.21; C 2.06 2.60 2.92; C 3.27 1.85 2.91; Ni 5.84 5.47 0.70; C 4.81 7.71 2.93; C 5.97 7.05 3.21; C 5.83 5.65 2.88; C 4.52 5.45 2.42; C 3.83 6.77 2.35"}}, {"copies": 5, "per_nm²": 4.3, "each_further_copy_eV": {"rev-vdW-DF2": 8.33, "r²SCAN+rVV10": 9.14, "optB88-vdW": 8.12, "RPBE": 10.18, "range": "2.06 eV, 23% of their mean size (1.02 eV without RPBE)", "signs": "agree"}, "mean_of_all_copies_eV": {"rev-vdW-DF2": 5.6, "r²SCAN+rVV10": 6.3, "optB88-vdW": 5.51, "RPBE": 7.16}, "in_rev-vdW-DF2": {"copies_by_their_bonds": {"C to 1 Si; Ni to 1 Ni and 2 Si": 2, "Ni to 1 Ni and 2 Si": 1, "Ni to 1 Si": 1, "Ni to 1 Ni and 3 Si": 1}, "bonds_to_the_slab_Å": {"C–Si": "1.96 to 1.97", "Ni–Ni": "2.37 to 2.52", "Ni–Si": "2.29 to 2.49"}, "to_the_nearest_other_copy_Å": "2.12 to 3.32", "contacts_of_bonding_length_between_copies": {"Ni–Ni": 3, "C–Ni": 5}, "mean_bader_charge_e": -0.33, "work_function_eV": 3.95, "moment_of_the_cell_μB": 0.39, "largest_move_of_a_slab_atom_Å": 0.46, "structure_Å": "Ni 1.07 1.60 1.47; C 2.87 1.51 2.43; C 1.81 1.15 3.31; C 1.77 -0.32 3.35; C 2.79 -0.84 2.62; C 3.59 0.26 2.00; Ni 4.28 11.44 1.56; C 2.27 11.54 2.49; C 3.27 11.70 3.44; C 4.11 10.52 3.41; C 3.56 9.62 2.48; C 2.28 10.15 1.96; Ni 4.69 4.80 1.61; C 4.97 3.84 3.56; C 3.89 4.76 3.66; C 4.38 6.05 3.29; C 5.78 5.94 3.00; C 6.13 4.57 3.15; Ni -0.27 6.20 2.82; C 0.16 8.24 2.97; C -0.11 8.93 4.20; C 0.89 8.60 5.13; C 1.78 7.70 4.53; C 1.36 7.45 3.18; Ni 0.08 4.14 1.44; C -1.85 4.81 3.11; C -2.02 5.86 4.05; C -0.89 5.85 4.91; C -0.02 4.80 4.53; C -0.59 4.14 3.40"}}, {"copies": 6, "per_nm²": 5.2, "each_further_copy_eV": {"rev-vdW-DF2": 7.2, "r²SCAN+rVV10": 8.06, "optB88-vdW": 6.98, "RPBE": 8.83, "range": "1.85 eV, 24% of their mean size (1.08 eV without RPBE)", "signs": "agree"}, "mean_of_all_copies_eV": {"rev-vdW-DF2": 5.86, "r²SCAN+rVV10": 6.6, "optB88-vdW": 5.76, "RPBE": 7.44}, "in_rev-vdW-DF2": {"copies_by_their_bonds": {"Ni to 1 Si": 2, "C to 1 Si; Ni to 3 Ni and 4 Si": 2, "C to 1 Si; Ni to 1 Ni and 2 Si": 1, "Ni to 1 Ni and 2 Si": 1}, "bonds_to_the_slab_Å": {"C–Si": "1.93 to 1.95", "Ni–Ni": "2.41 to 2.68", "Ni–Si": "2.22 to 2.44"}, "to_the_nearest_other_copy_Å": "1.98 to 3.12", "contacts_of_bonding_length_between_copies": {"Ni–Ni": 2, "C–Ni": 3}, "mean_bader_charge_e": -0.46, "work_function_eV": 4.7, "largest_move_of_a_slab_atom_Å": 0.35, "structure_Å": "Ni 4.10 7.30 2.47; C 5.51 6.68 4.65; C 4.65 5.87 3.80; C 3.56 5.45 4.67; C 3.72 6.04 5.91; C 4.92 6.81 5.89; Ni 3.96 8.86 0.64; C 1.91 9.74 2.04; C 0.92 8.78 2.56; C 1.49 8.00 3.53; C 2.88 8.31 3.67; C 3.24 9.29 2.66; Ni -3.79 8.98 0.66; C -2.57 6.41 2.80; C -3.85 6.63 2.10; C -4.22 8.06 2.45; C -3.23 8.54 3.39; C -2.23 7.51 3.54; Ni -0.36 4.48 1.49; C 0.82 2.61 2.40; C 1.91 3.48 1.91; C 1.50 4.82 2.41; C 0.43 4.68 3.32; C -0.01 3.31 3.26; Ni 7.68 3.65 1.61; C 8.33 2.85 3.39; C 8.62 3.78 4.47; C 7.43 4.16 5.08; C 6.37 3.53 4.43; C 6.89 2.73 3.36; Ni 3.18 0.17 2.41; C 4.11 0.19 5.71; C 4.75 0.54 4.53; C 3.90 1.47 3.80; C 2.76 1.71 4.67; C 2.89 0.91 5.80"}}], "denser_layers": "With 7 copies PET-MAD's relaxations left no such layer: two copies came within bonding distance (26 starts); a copy rose out of contact with the slab (19 starts); a copy broke up (15 starts); one of the slab's atoms left its site (4 starts). DFT didn't try that count. So the last row is where the search ended, and a real layer may saturate before or after it.", "unevenness": "In rev-vdW-DF2 these counts lie above patches of a thinner and a denser layer: 5 (0.57 eV a cell). Either the copies gather into islands, or the cell or the search missed a lower arrangement.", "whether_the_methods_agree_on_further_copies": {"margin_eV": 0.05, "on_each_member's_sign": {"agree": 6, "disagree": 0}, "on_each_pair's_order": {"agree": 12, "disagree": 2, "too_close_to_tell": 1}}, "run_times": ["a search for a fragment's layers with the learned potential PET-MAD (207 atoms): 9,035 s on 16 vCPUs (AMD EPYC).", "anneals by molecular dynamics, and relaxations with a learned potential, and not DFT, 6 runs (119 to 174 atoms): 108 to 145 s each on one shared H100.", "relaxations with a learned potential, and not DFT, 6 runs (119 to 174 atoms): 2 to 5 s each on one shared H100.", "rev-vdW-DF2 relaxation of a slab in our DFT code, 23 runs (108 to 174 atoms): 33 to 671 s each on 16 vCPUs (AMD EPYC, Intel Xeon).", "rev-vdW-DF2 single point on a slab in our DFT code, with a search for lower electronic states, 7 runs (108 to 174 atoms): 26 to 1,372 s each on 16 vCPUs (AMD EPYC, Intel Xeon).", "r²SCAN+rVV10 single point on a slab in our DFT code, with a search for lower electronic states, 6 runs (108 to 174 atoms): 154 to 770 s each on 16 vCPUs (AMD EPYC, Intel Xeon).", "optB88-vdW single point on a slab in our DFT code, with a search for lower electronic states, 6 runs (108 to 174 atoms): 47 to 182 s each on 16 vCPUs (AMD EPYC, Intel Xeon).", "RPBE single point on a slab in our DFT code, with a search for lower electronic states, 6 runs (108 to 174 atoms): 34 to 151 s each on 16 vCPUs (AMD EPYC, Intel Xeon).", "rev-vdW-DF2 single point on a slab in our DFT code, with a search for lower electronic states (163 atoms): 335 s on 32 vCPUs (AMD EPYC).", "r²SCAN+rVV10 single point on a slab in our DFT code, with a search for lower electronic states (163 atoms): 2,027 s on 32 vCPUs (Intel Xeon).", "optB88-vdW single point on a slab in our DFT code, with a search for lower electronic states (163 atoms): 290 s on 32 vCPUs (AMD EPYC).", "RPBE single point on a slab in our DFT code, with a search for lower electronic states (163 atoms): 211 s on 32 vCPUs (AMD EPYC)."]}